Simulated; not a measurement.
{"formula": "Y5In3Al", "space_group": "P6_3/mcm", "property": "magnetic moments under pressure", "method": {"name": "r²SCAN, from cells of slightly less and more volume with the shape and atoms relaxed, at 0 K", "program": "dft", "known_error": "In our tests of r²SCAN on three strongly magnetic metals, the net moment's fall with pressure was within 12% of the measured one in two of them, but three times too small in YFe₂, and in 29 crystals whose d ln m/d ln V was 1 or more, another meta-GGA found no magnetic order in half, and typically differed by a factor of two in the rest."}, "caution": "Some of these results are doubtful; see the notes after them.", "values": {"log_moment_slope_with_log_volume": null, "hydrostatic_bulk_modulus_GPa": 57.8}, "structure": {"cell": {"a": 9.225, "c": 6.638}, "sites": [["Y", "4d", "1/3", "2/3", 0], ["Y", "6g", 0.2753, 0, 0.25], ["In", "6g", 0.6219, 0, 0.25], ["Al", "2b", 0, 0, 0]], "relaxed_in": "r²SCAN", "starting_structure": "a calculated one from the Alexandria database"}, "ground_state": {"method": "r²SCAN", "program": "dft", "energy_above_hull_meV_per_atom": 46, "magnetic_order": "ferromagnetic"}, "notes_on_the_results": {"notes": ["With 2% less and more volume (steps of 0.02 in ln V), and the shape and atoms relaxed, in the same magnetic order, the pressure changes by +1.20 and −1.11 GPa, which is a bulk modulus of 57.8 GPa. Each 1% of volume changes a by 0.28% and c by 0.44%.", "The integral of the spin density's size, which is 0.12 μB per atom, changes by −0.67% when squeezed and by 0.00% when stretched. Those make no single slope, as where the spin state changes. The squeezed side alone gives a d ln m/d ln V of 0.33 and the stretched side 0.00, and neither counts as a result.", "The remaining notes are on the crystal's structure and ground state.", "DFT often gives a metal weak moments that the real one lacks, so this one's may not be real."]}, "run_times": {"this_property": ["r²SCAN relaxation in a fixed cell, 5 runs (18 atoms, 288 k-points, spin-polarised): from 72 s (1 step) to 2.4 min (4 steps) on 16 vCPUs (Intel Xeon), summing to 8.3 min."]}}